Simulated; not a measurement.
{"formula": "NaZnP", "space_group": "P4/nmm", "property": "orbital make-up of the electronic states", "method": {"name": "r²SCAN, with Löwdin's projections of the states", "program": "our DFT code", "known_error": "In our tests on 61 crystals, our DFT code and VASP agreed within 0.05 eV on a centre and 1 point on a share nine times in ten, but another choice of orbitals often changes a share by 10 to 60% of itself, and typically moves a centre by 0.1 eV, or by 0.3 for an early metal's d and 0.7 for a metal's p."}, "notes": ["Our DFT code projects the states on free atoms' orbitals, made orthogonal by Löwdin's method, and our own script averages over energy, so counts and shares are approximate.", "A shell's centre is the mean energy of the middle 80% of its filled states, over all its element's atoms, and its marks are the means around their 10% and 90% points. Its count includes its share of the bonds, so a formally empty shell has one too.", "In our tests against measurement (in arXiv:1505.05245 and arXiv:2007.11150), r²SCAN put the d states of Zn and Cd 1.6 to 3.2 eV too high.", "Energies are from the valence-band top, and states are counted down to −17 eV. A shell may have gaps between its marks, so its centre is a mean and needn't be a level. Weight in a distant band can pull a mark far out, and the centre too.", "The shares of the highest filled and the lowest empty state are means over any states that are degenerate with them. Those within 0.3 eV can differ, since a flatter band nearby can outweigh that state.", "The remaining notes are on the crystal's structure and ground state.", "A real form can lie above another if it is made at high pressure or temperature. DFT can also misrank two forms, as r²SCAN puts rutile above anatase, and hcp Co above bcc.", "The gap in r²SCAN is typically 20 to 30% too narrow, by our tests."], "caution": "Some of these results are doubtful; see the notes after them.", "values": {"filled_shells": {"Zn 3d": {"electrons_per_atom": 10.0, "centre_eV": -7.35, "lower_mark_eV": -7.7, "upper_mark_eV": -6.9}, "P 3p": {"electrons_per_atom": 4.7, "centre_eV": -2.58, "lower_mark_eV": -5.5, "upper_mark_eV": -0.8}}, "shares_within_0.3_eV_of_the_valence_band_top_percent": {"P 3p": 92, "Zn 3d": 5, "the rest": 3}, "shares_within_0.3_eV_of_the_conduction_band_bottom_percent": {"P 3p": 3, "Zn 3d": 1, "the rest": 97}, "shares_of_the_highest_filled_state_percent": {"P 3p": 94, "Zn 3d": 5, "the rest": 2}, "shares_of_the_lowest_empty_state_percent": {"Zn 3d": 1, "the rest": 99}}, "structure": {"origin_choice": 2, "cell": {"a": 4.03, "c": 6.864}, "sites": [["Na", "2c", 0.25, 0.25, 0.3552], ["Zn", "2a", 0.75, 0.25, 0], ["P", "2c", 0.25, 0.25, 0.7886]], "relaxed_in": "r²SCAN", "starting_structure": "a calculated one from the Materials Project"}, "ground_state": {"method": "r²SCAN", "program": "our DFT code", "energy_above_hull_meV_per_atom": 21, "magnetic_order": "none"}, "notes_on_the_results": {"notes": ["The rest of the states lies in shells that aren't named, such as most elements' outer s, or in no orbital, as between the atoms. At the conduction-band bottom it is so large that the named shells are a poor description. Most metals' empty p shells aren't projected on, so their neighbours' counts and shares take in part of that weight.", "The remaining notes are on the crystal's structure and ground state.", "The crystal lies 21 meV per atom above another structure of this formula, one built by analogy with a form of KZnP, in space group P6_3/mmc."]}, "run_times": {"this_property": ["Our DFT code, r²SCAN single point with density of states (6 atoms, 144 k-points, 1,568-point k-mesh for the density of states): 14 s on 4 vCPUs (AMD EPYC)."]}}